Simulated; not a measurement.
{"formula": "Ag3Ga7", "space_group": "C2/m", "property": "optical response and colour of a metal", "method": {"name": "r²SCAN", "program": "dft", "known_error": "In our tests on 21 metals, its reflectance near 633 nm missed the measured one by 4 percentage points in the median, but by 19 to 28 in copper, TiN and AuAl₂, and in an earlier test by 38 in VN."}, "notes": ["The spectrum is that of independent particles, without local fields or spin–orbit coupling. The free electrons' damping isn't calculated, but taken as 0.1 eV. The transitions between bands are smeared by 0.1 eV, and their lifetimes, which would smooth peaks and dips, are left out.", "A reflectance is a flat surface's at normal incidence, and the colour is that of its mirror reflection in daylight. They and ε are means over polarisations. The film is free-standing and has that mean ε, and the sunlight is AM1.5G. The sphere is far smaller than the wavelength, and a value for a range is a mean over photon energy.", "r²SCAN puts the filled d bands of Ag too high, so any transitions from them begin too low, in a true metal by some tenths of an eV.", "The lowest plasmon is taken as the first energy at which ε₁ rises through zero with an ε₂ under 2, or under 5 if that zero is sharp. The strongest peak of energy loss can lie far higher. Over 8 eV ε₁ often grazes zero, so the plasmon can be many eV wide, and another zero could have counted. Its energy hasn't been tested against measurement."], "caution": "The crystal's structure or ground state is in some doubt; see the notes after the results.", "structure": {"cell": {"a": 13.644, "b": 3.114, "c": 8.328, "beta": 98.09}, "sites": [["Ag", "2a", 0, 0, 0], ["Ag", "4i", 0.196, 0, 0.6042], ["Ga", "2c", 0, 0, 0.5], ["Ga", "4i", 0.2043, 0, 0.1064], ["Ga", "4i", 0.3945, 0, 0.6935], ["Ga", "4i", 0.4076, 0, 0.2053]], "relaxed_in": "r²SCAN", "starting_structure": "a calculated one from the Alexandria database"}, "values": {"unscreened_plasma_energy_of_free_electrons_eV": 7.52, "least_unscreened_plasma_energy_over_polarisations_eV": 6.81, "polarisation_of_plasmon_and_onset": "in the direction in which the crystal conducts best", "lowest_plasmon_eV": 12.52, "interband_onset_eV": null, "reflectance_percent": {"450 nm": 83, "550 nm": 84, "633 nm": 83, "650 nm": 83}, "permittivity_at_633_nm": {"ε1": -36, "ε2": 28}, "interband_ε2": {"0.5 eV": 152, "0.75 eV": 97, "1 eV": 65, "1.25 eV": 53, "1.5 eV": 42, "2 eV": 26, "3 eV": 8.7, "5 eV": 3.1}, "plasmonic_quality_−ε1/ε2_at_633_nm": 1.3, "colour_CIELAB": {"L*": 93, "a*": 0, "b*": 0, "C*": 1}, "sunlight_absorbed_by_an_opaque_piece_percent": 16, "daylight_through_a_10_nm_film_percent": 12, "width_of_hyperbolic_range_eV": 0.0, "absorption_of_a_small_sphere_in_water_um2_per_um3": {"400 to 700 nm": 5.9, "700 to 1350 nm": 1.6}, "mean_interband_ε2_from_800_to_2500_nm": 74}, "ground_state": {"method": "r²SCAN", "program": "dft", "energy_above_hull_meV_per_atom": 97, "magnetic_order": "none"}, "notes_on_the_results": {"notes": ["The free electrons' plasma energy is 7.52 eV (8.4 along b, 7.3 at 9° from c and 6.8 nearly perpendicular to the bc plane). The plasmon is given for light polarised in the direction in which the crystal conducts best. With the transitions between bands, the lowest plasmon lies at 12.52 eV, where that polarisation's ε₁ rises through zero and ε₂, with the free electrons' part, is 0.58.", "For light polarised in the direction in which the crystal conducts best, the ε₂ of the transitions between bands is already over 1 at 0.3 eV, the lowest energy that is looked at, so no onset is given. A clear window, in which it stays under 1 just above the plasmon, is looked for only where the plasmon lies under 5 eV.", "At 633 nm, depending on the polarisation, the reflectance runs from 80 to 85%, a contrast of 5 points.", "The absorption of a small sphere of it in water has no strong, clear peak between 0.5 and 5 eV, but rises to 114 μm² per μm³ by 5 eV. The sphere's plasmon needs ε₁ near −3.5 and a small ε₂.", "The remaining notes are on the crystal's structure and ground state.", "The crystal's relaxation moved far from the starting structure."]}, "run_times": {"this_property": ["r²SCAN single point with independent-particle optics (10 atoms, 432 k-points, 216-point k-mesh for the optics, 129 bands, k·p interpolation between the k-points): 41 s on 16 vCPUs (AMD EPYC)."]}}